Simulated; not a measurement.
{"formula": "V2O5", "space_group": "Cmcm", "property": "point defect", "of": {"defect": "V vacancy"}, "method": {"name": "r²SCAN+rVV10 supercell at one k-point, searched from several starting structures in PBEsol, corrected for its size, and set against HSE06's band edges", "program": "VASP 6.6.1, with our DFT code for the band edges and the permittivity, and pydefect 0.10.1 for the correction"}, "notes": ["Charges from +3 to −5 were calculated, in a supercell of 70 atoms whose images lie 9.7 Å apart. There, at one mean-value k-point, away from Γ, VASP relaxed 65 defect structures with PBEsol, and then, with r²SCAN+rVV10, the best at each charge that the defect held. A relaxation stops, often at its first step in the second functional, once it is predicted to gain under 4 meV more in the first or 8 meV in the second, and that gain is counted. One that runs out of steps may have up to 50 meV left. The size correction (after Kumagai and Oba) uses a static permittivity of 3.4 to 17.3 by axis.", "Each charge's spin was chosen at a k-point that splits degenerate levels, and in PBEsol unless another came close there, so a higher one may be the true one. Only the nearest neighbours are listed, so longer bonds may be left out.", "The remaining notes are on the crystal's structure and ground state.", "In our tests on thirteen oxides of pentavalent V, the gap in r²SCAN was from 13% narrower than the measured one to 30% wider, and more often wider."], "caution": "Some of these results are doubtful; see the notes after them.", "values": {"stable_charges": null, "transition_levels": null, "formation_energy_with_fermi_level_at_valence_band_top_eV": null, "formation_energy_with_fermi_level_in_mid_gap_eV": null}, "structure": {"cell": {"a": 3.529, "b": 9.737, "c": 11.371}, "sites": [["V", "8f", 0, 0.2031, 0.1047], ["O", "4c", 0, 0.2706, 0.25], ["O", "8f", 0, 0.0433, 0.1197], ["O", "8f", 0, 0.2506, 0.5682]], "relaxed_in": "r²SCAN+rVV10", "starting_structure": "a calculated one from the Alexandria database"}, "ground_state": {"method": "r²SCAN+rVV10", "program": "our DFT code", "energy_above_hull_meV_per_atom": 58, "magnetic_order": "none"}, "notes_on_the_results": {"notes": ["The band edges are HSE06's, by our DFT code, 3.7 eV apart. Aligned by the mean electrostatic potential, HSE06's valence-band top lies 0.62 eV below r²SCAN+rVV10's, and its conduction-band bottom 0.63 eV above r²SCAN+rVV10's, whose gap is 2.46 eV with the supercell's settings. Unless it is said below, a deep level stays put while those edges move, so its depth changes by that edge's shift.", "The defect's levels aren't settled, since at a charge of +3 the whole cell rearranged. Started from the same rearrangement, the perfect supercell gains nothing that matters in PBEsol, so the rearrangement is the defect's own, and reaches too far for this cell.", "The study goes on without counting those runs of the defect, so none of the numbers below is settled. As the Fermi level rises through the gap, the defect's charge goes from +2 to −1, then −2, then −5. (+2/−1) lies 1.87 eV above the valence-band top and 1.83 eV below the conduction-band bottom. It takes more than one electron at once (negative U), and there the charge +1 lies 0.53 eV higher and 0 lies 0.13 eV higher. (−1/−2) lies 2.86 eV above the valence-band top and 0.84 eV below the conduction-band bottom. (−2/−5) lies 3.49 eV above the valence-band top and 0.21 eV below the conduction-band bottom. It takes more than one electron at once (negative U), and there the charge −3 lies 0.55 eV higher and −4 lies 0.43 eV higher.", "At a charge of −5, one O atom nearby moves 1.8 Å away from the site, and then has 1 V at 1.68 Å, while one other O atom moves 1.2 Å towards the site. At a charge of −2, with one unpaired electron and 74% of the atoms' spin on two O, its 4 nearest O (at first 1.57 to 1.87 Å away) move by up to 0.1 Å outwards and 0.4 Å inwards, and two O have formed a bond of 1.29 Å. At a charge of −1, with two unpaired electrons and 93% of the atoms' spin on two O, one O atom nearby moves 1.3 Å, and then has 1 O at 1.23 Å. At a charge of +2, with one unpaired electron and 94% of the atoms' spin on four O, one O atom nearby moves 2.9 Å, into the empty site, and then has 1 O at 1.21 Å, while one other O atom moves 2.2 Å, and 4 atoms have between them formed 2 O–O bonds of 1.21 to 1.31 Å.", "Formation energy, not settled: 2.92 eV with the Fermi level in mid-gap (−0.78 eV at the valence-band top and −0.34 eV at the conduction-band bottom), with a chemical potential, counted from the element at 0 K, of −8.16 eV for V, in equilibrium with solid V₃O₇ from the Materials Project. By these energies the crystal can't form from O₂ at 1000 K and 1 bar (−1.10 eV for O), so the growth that needs the least of that gas is taken, whether or not it is the best. Where the energy is below zero, the defect would form until it had moved the Fermi level.", "At a charge of 0 the defect can capture an electron from the conduction-band bottom, which frees 1.96 eV. Its luminescence isn't settled, since with the atoms held the charge of −1 didn't stay on the defect, so these numbers are only for information. The atoms then move, by 8.5 amu^½ Å in mass-weighted distance, and give 1.61 eV to phonons, so the emission peaks at 0.35 eV. Of that relaxation, 0.12 eV is the correction for the cell's size, mostly for the ions' polarisation beyond it. The motion and its forces are only those within the cell. By the forces that set off that motion, the phonons' mean energy is 16 meV, and so the Huang–Rhys factor is 102. That makes the band 0.38 eV wide at half its height in the cold, and 0.69 eV at 300 K. The two states' parabolas cross 0.02 eV up, which is the classical barrier to capture without light. Any error in HSE06's gap passes into these energies. This capture is at the level (0/−1), 1.74 eV above the valence-band top and 1.96 eV below the conduction-band bottom. That isn't among the levels above, since the state at a charge of 0 misses being stable by 0.13 eV where it comes nearest. In that state, with one unpaired electron and 79% of the atoms' spin on two O, one O atom nearby moves 1.7 Å, into the empty site, and then has 2 O at 1.34 to 1.39 Å.", "At a charge of +3 and +2 at least one starting structure didn't settle, or rearranged the whole cell, and is left out. At a charge of −3 or above, the vacancy's holes can bond the anions around it in many ways. So further starting structures brought those anions together, or moved one towards the empty site. The most promising new structures, if any, were also relaxed in r²SCAN+rVV10, and count where it finds them clearly lower. A still lower one isn't ruled out. That near the conduction-band bottom, and at so high a charge, (−2/−5) may not lie in the gap at all, given the error of the correction for the cell's size. At a charge of −5 the correction for the cell's size is 3.9 eV. It takes the charge as a point, and hasn't been tested here at so high a charge, so what rests on that state is less sure than usual.", "These further numbers aren't settled. Another state at a charge of +3 isn't counted, since the whole cell rearranged. If it is counted, then by r²SCAN+rVV10's own states, at +3, +2, +1, 0, −1, −2, −3, −4 and −5, (+3/+2) lies 0.25 eV above the valence-band top.", "The remaining notes are on the crystal's structure and ground state.", "The crystal lies 58 meV per atom above another structure of this formula, one from our own calculations in space group P4/n.", "Another structure of this formula, a measured one (COD 2020756) in space group Pmmn, lies 44 meV per atom below the crystal."], "on_the_method": {"known_error": "This sort of defect wasn't checked systematically, but donors' levels deeper than 0.1 eV were 0.4 eV from measured ones on average, and anion vacancies' 0.6 eV; formation energies were 0.5 eV off for Schottky and Frenkel pairs, nearly all in halides, and a like calculation of neutral oxygen vacancies was 0.8 eV off."}}, "run_times": {"this_property": ["Our DFT code, r²SCAN single point, 2 runs (14 atoms): 4 s (48 k-points) and 14 s (192 k-points) on 4 vCPUs (AMD EPYC).", "Our DFT code, r²SCAN single point with band energies, 4 runs (14 atoms, 48 k-points): from 6 s (bands at 10 k-points) to 15 s (bands at 77 k-points) on 4 vCPUs (AMD EPYC), summing to 40 s.", "Our DFT code, HSE06 single point with band energies (14 atoms, 54 k-points, bands at 5 k-points): 76 s on 16 vCPUs (AMD EPYC).", "Our DFT code, r²SCAN single point with band energies (14 atoms, 96 k-points, bands at 4 k-points): 9 s on 4 vCPUs (AMD EPYC).", "Our DFT code, r²SCAN DFPT Γ-point phonons, permittivity and Born charges with their ground state (14 atoms, 80 k-points, further k-points of its own for the field's response): 30 s on 16 vCPUs (Intel Xeon).", "pydefect, finite-size charge corrections, 79 runs: 2 to 5 s each on 4 vCPUs, summing to 3.8 min.", "Its runs, timed or not, include those on the perfect crystal, and any on an element, but not those behind its hull of competing phases."]}}